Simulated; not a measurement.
{"formula": "CuCoTiS4", "space_group": "Imma", "property": "band gap", "method": {"name": "HSE06, without phonons or spin–orbit coupling, but for the values that name the coupling", "program": "dft", "known_error": "In our tests on eight compounds of Cr, Fe, Co or Ni without moments, HSE06's gap was always wider than the measured one, by 0.5 to 2.3 eV, about as much as it lay above plain r²SCAN's."}, "notes": ["If this gap lies between the filled and the empty d levels of Co, HSE06 may overstate it, since in pyrite it sets such levels over 1 eV farther apart than GW does (Zhang and Jiang, 2021, Front. Chem. 9, 747972).", "The change that spin–orbit coupling makes to the gap is from HSE06 made self-consistent with it.", "The remaining notes are on the crystal's structure and ground state.", "r²SCAN puts Cu's and Ag's filled d levels too high, so such a compound's gap is typically 0.6 to 1.1 eV too narrow, and can close."], "caution": "Some of these results are doubtful; see the notes after them.", "structure": {"cell": {"a": 6.827, "b": 6.971, "c": 9.723}, "sites": [["Cu", "4e", 0, 0.25, 0.6244], ["Co", "4a", 0, 0, 0], ["Ti", "4c", 0.25, 0.25, 0.25], ["S", "8h", 0, 0.0064, 0.2374], ["S", "8i", 0.2233, 0.25, 0.0017]], "relaxed_in": "r²SCAN", "starting_structure": "a calculated one from the Materials Project"}, "values": {"band_gap_eV": 0.14, "gap_type": "direct", "valence_top_at": "Γ", "conduction_bottom_at": "Γ", "least_direct_gap_eV": 0.14, "band_gap_with_spin_orbit_eV": 0.14, "least_direct_gap_with_spin_orbit_eV": 0.14}, "ground_state": {"method": "r²SCAN", "program": "dft", "energy_above_hull_meV_per_atom": 32, "band_gap_eV": 0.0, "magnetic_order": "none"}, "notes_on_the_results": {"notes": ["In so narrow a gap the coupling may have inverted the bands, which this calculation doesn't check."]}, "run_times": {"this_property": ["HSE06 single point with band energies, 5 runs (14 atoms): from 26 s (48 k-points, bands at 7 k-points) to 43 s (4×4×4 k-mesh, bands at 5 k-points) on 16 vCPUs (AMD EPYC), summing to 2.9 min.", "HSE06 single point, 2 runs (14 atoms): 20 s (48 k-points) and 22 s (4×4×4 k-mesh) on 16 vCPUs (AMD EPYC).", "r²SCAN+SOC single point with band energies (14 atoms, 5×5×5 k-mesh, with a search for the band edges over many further k-points): 20 s on 16 vCPUs (AMD EPYC).", "HSE06+SOC single point with band energies, 2 runs (14 atoms, 48 k-points): 1.8 min (bands at 1 k-point) and 2.2 min (bands at 4 k-points) on 32 vCPUs (AMD EPYC).", "Together these used 3.2 vCPU-hours."]}}